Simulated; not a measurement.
{"formula": "MgCu2Zn6", "space_group": "Immm", "property": "electric field gradients and quadrupole couplings", "method": {"name": "r²SCAN", "program": "dft", "known_error": "In our tests on 74 crystals, 83 quadrupole couplings of various elements lay typically 10% from the measured ones, and within 25% four times in five, though small ones can be far off."}, "notes": ["The gradients are for atoms at rest. Vzz is the tensor's principal value of largest size. A coupling is the size of eQVzz/h, for the isotope's tabulated quadrupole moment Q (Stone, IAEA, INDC(NDS)-0833, 2021). A site's number counts its element's sites in the structure's order."], "caution": "Some of these results are doubtful; see the notes after them.", "structure": {"cell": {"a": 2.803, "b": 7.171, "c": 12.837}, "sites": [["Mg", "2a", 0, 0, 0], ["Cu", "4j", 0.5, 0, 0.3516], ["Zn", "4h", 0, 0.1669, 0.5], ["Zn", "8l", 0, 0.319, 0.3247]], "relaxed_in": "r²SCAN", "starting_structure": "a calculated one from the Alexandria database"}, "values": {"sites": {"Mg": {"Vzz_1e21_V_per_m2": 0.59, "asymmetry": 0.17, "isotope": "25Mg", "quadrupole_coupling_size_MHz": 2.85, "highest_NQR_line_MHz": 0.85}, "Cu": {"Vzz_1e21_V_per_m2": -0.47, "asymmetry": 0.32, "Vzz_axis": "along a (towards a neighbouring Cu)", "isotope": "63Cu", "quadrupole_coupling_size_MHz": 2.48, "highest_NQR_line_MHz": 1.26}, "Zn1": {"Vzz_1e21_V_per_m2": 4.07, "asymmetry": 0.22, "isotope": "67Zn", "quadrupole_coupling_size_MHz": 12.0, "highest_NQR_line_MHz": 3.57}, "Zn2": {"Vzz_1e21_V_per_m2": 3.49, "asymmetry": 0.45, "isotope": "67Zn", "quadrupole_coupling_size_MHz": 10.3, "highest_NQR_line_MHz": 2.98}}}, "ground_state": {"method": "r²SCAN", "program": "dft", "energy_above_hull_meV_per_atom": 107, "magnetic_order": "none"}, "notes_on_the_results": {"notes": ["At Cu, a coarser mesh of k-points changes the gradient by 20%.", "By Löwdin's projections, Cu's d orbitals hold 9.83 electrons, and dxy + dx²−y² − (dxz + dyz)/2 − dz² is −0.01, with z along the axis of Vzz. These counts move charge from anions to cations, so they compare only between sites with like neighbours, and to about 0.03 electron. A positive imbalance makes Vzz more positive, but uneven p orbitals, which aren't counted, often outweigh it.", "At Mg, Zn1 and Zn2, a coarser mesh of k-points may change the gradient by up to a quarter, or by 0.04 × 10²¹ V/m² where it is small."]}, "run_times": {"this_property": ["r²SCAN single point with electric field gradients, 2 runs (9 atoms): 9 s (1,568 k-points) and 20 s (3,888 k-points) on 16 vCPUs (AMD EPYC).", "r²SCAN single point (9 atoms, 768 k-points): 39 s on 4 vCPUs (AMD EPYC).", "Together these used 10 vCPU-minutes."]}}